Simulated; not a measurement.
{"formula": "C12H16MgO8", "space_group": "P2_1/c", "property": "phonon spectrum", "method": {"name": "harmonic phonons by finite displacements in r²SCAN+rVV10", "program": "The DFT code for the forces and phonopy 4.13 for the interpolation, with our own scripts for the force constants and sums", "known_error": "In our tests of r²SCAN on insulators without moments, the highest optical frequency at Γ, without any longitudinal shift, was typically 1.3% from the measured one (91 crystals) and the entropy at 298 K 1.2% (62), with nine in ten within about 6 and 4%, but one soft polar mode was 30% too low."}, "notes": ["The force constants are from frozen waves at 8 distinct wavevectors, on a superlattice that is at least 14 Å across.", "The LO–TO splitting is from Born charges and ε∞ found by perturbation theory with r²SCAN.", "The optical frequencies at Γ are without the shift of the longitudinal modes.", "The sums over the modes are given whether or not the crystal survives to each temperature, and leave out anharmonicity and thermal expansion.", "An instability between the calculated wavevectors could be missed, as could a weak one to a uniform strain.", "The Debye temperature is that of a Debye spectrum with the same mean frequency, and can lie far from the usual one, which rests on the sound waves.", "The dispersion's lines are in the reciprocal axes of the conventional cell, and run from Γ up to the wave that doubles the primitive cell. A point with * is interpolated, which is least sure for the lowest branches, and can make a real mode imaginary. At ζ = 0 the longitudinal modes have their shift for that direction. Only the lowest and the highest modes are listed, and … stands for the rest.", "Wavevectors q are in the reciprocal axes of the conventional cell.", "The remaining notes are on the crystal's structure and ground state.", "The gap in r²SCAN+rVV10 is typically 20 to 30% too narrow, by our tests."], "caution": "Some of these results are doubtful; see the notes after them.", "structure": {"cell": {"a": 11.954, "b": 7.652, "c": 7.041, "beta": 92.95}, "sites": [["Mg", "2a", 0, 0, 0], ["H", "4e", 0.0917, 0.1775, 0.2608], ["H", "4e", 0.1996, 0.6045, 0.9134], ["H", "4e", 0.2065, 0.1935, 0.5426], ["H", "4e", 0.2345, 0.6973, 0.5334], ["H", "4e", 0.2601, 0.0942, -0.0019], ["H", "4e", 0.2915, 0.1991, 0.221], ["H", "4e", 0.366, 0.6904, 0.818], ["H", "4e", 0.4549, 0.1115, 0.8169], ["C", "4e", 0.1058, 0.648, 0.1567], ["C", "4e", 0.2142, 0.6647, 0.0544], ["C", "4e", 0.228, 0.1802, 0.1059], ["C", "4e", 0.3979, 0.542, 0.0757], ["C", "4e", 0.4233, 0.6052, 0.8973], ["C", "4e", 0.475, 0.0626, 0.678], ["O", "4e", 0.0257, 0.753, 0.603], ["O", "4e", 0.1017, 0.5348, 0.284], ["O", "4e", 0.1306, 0.0981, 0.1758], ["O", "4e", 0.3004, 0.5767, 0.1618]], "relaxed_in": "r²SCAN+rVV10", "starting_structure": "a measured one from the Crystallography Open Database"}, "values": {"has_imaginary_modes": null, "highest_frequency_cm-1": 3383, "optical_frequencies_at_gamma_cm-1": [63, 72, 74, 82, 92, 92, 95, 95, 97, 102, 110, 118, 121, 123, 124, 126, 135, 137, 144, 144, 147, 149, 151, 159, 163, 166, 171, 177, 182, 184, 189, 193, 199, 199, 205, 205, 208, 216, 217, 219, 226, 229, 230, 234, 234, 253, 260, 268, 269, 281, 292, 292, 292, 310, 317, 323, 325, 381, 382, 383, 384, 409, 410, 411, 421, 430, 431, 435, 437, 523, 524, 541, 541, 543, 543, 572, 572, 608, 611, 612, 615, 652, 654, 705, 710, 721, 724, 733, 734, 806, 812, 813, 814, 822, 825, 828, 831, 833, 839, 873, 876, 939, 944, 955, 958, 962, 963, 963, 965, 1021, 1021, 1026, 1028, 1031, 1032, 1035, 1036, 1036, 1038, 1067, 1072, 1073, 1073, 1136, 1137, 1138, 1142, 1144, 1144, 1178, 1179, 1182, 1182, 1187, 1189, 1235, 1240, 1257, 1259, 1259, 1262, 1275, 1289, 1331, 1332, 1340, 1343, 1345, 1348, 1366, 1370, 1386, 1389, 1393, 1410, 1445, 1446, 1449, 1450, 1450, 1456, 1465, 1466, 1466, 1467, 1473, 1474, 1479, 1481, 1485, 1486, 1487, 1489, 1494, 1496, 1499, 1502, 1532, 1533, 1605, 1616, 1618, 1633, 1642, 1643, 1651, 1665, 2979, 2979, 2980, 2980, 3032, 3032, 3033, 3033, 3048, 3048, 3049, 3049, 3114, 3114, 3118, 3118, 3134, 3134, 3134, 3134, 3158, 3159, 3160, 3161, 3214, 3215, 3216, 3217, 3354, 3360, 3362, 3363], "highest_longitudinal_frequency_at_gamma_cm-1": 3383, "frequencies_at_zone_boundary_cm-1": {"q = (1/2, 0, 0)": [23, 34, 55, 58, 66, 76, 76, 83, 92, 96, 97, 109, 112, 113, 116, 119, 121, 123, 126, 135, 136, 140, 142, 146, 149, 150, 157, 167, 167, 167, 179, 180, 185, 186, 194, 196, 202, 207, 207, 209, 211, 212, 215, 218, 225, 236, 236, 239, 246, 256, 262, 264, 272, 281, 307, 309, 321, 327, 343, 350, 354, 380, 382, 384, 387, 388, 410, 422, 432, 433, 456, 461, 516, 517, 532, 536, 549, 553, 573, 577, 610, 611, 612, 614, 652, 654, 704, 705, 722, 724, 734, 741, 804, 813, 817, 819, 823, 825, 826, 828, 834, 840, 873, 877, 939, 944, 955, 958, 961, 962, 964, 966, 1021, 1021, 1026, 1027, 1032, 1032, 1035, 1036, 1038, 1038, 1067, 1072, 1073, 1081, 1134, 1137, 1140, 1141, 1145, 1148, 1178, 1179, 1182, 1183, 1187, 1190, 1235, 1256, 1257, 1258, 1262, 1263, 1276, 1289, 1331, 1332, 1339, 1340, 1345, 1352, 1368, 1370, 1386, 1388, 1395, 1423, 1445, 1446, 1449, 1450, 1456, 1456, 1465, 1466, 1466, 1467, 1474, 1474, 1479, 1482, 1482, 1486, 1487, 1493, 1496, 1496, 1500, 1501, 1534, 1537, 1606, 1616, 1616, 1634, 1642, 1643, 1658, 1665, 2979, 2979, 2980, 2980, 3032, 3032, 3034, 3034, 3048, 3049, 3049, 3049, 3115, 3115, 3118, 3118, 3134, 3134, 3134, 3134, 3158, 3159, 3160, 3161, 3214, 3215, 3216, 3217, 3354, 3360, 3362, 3377], "q = (0, 1/2, 1/2)": [40, 40, 59, 59, 72, 72, 84, 84, 96, 96, 103, 103, 113, 113, 113, 113, 123, 123, 126, 126, 139, 139, 144, 144, 152, 152, 170, 170, 171, 171, 178, 178, 180, 180, 189, 189, 200, 200, 210, 210, 213, 213, 219, 219, 236, 236, 241, 241, 248, 248, 249, 249, 277, 277, 310, 310, 323, 323, 345, 345, 367, 367, 383, 383, 388, 388, 414, 414, 434, 434, 464, 464, 518, 518, 536, 536, 551, 551, 574, 574, 610, 610, 614, 614, 653, 653, 704, 704, 722, 722, 735, 735, 812, 812, 814, 814, 824, 824, 825, 825, 840, 840, 876, 876, 938, 938, 960, 960, 961, 961, 965, 965, 1022, 1022, 1030, 1030, 1031, 1031, 1035, 1035, 1036, 1036, 1068, 1068, 1073, 1073, 1135, 1135, 1142, 1142, 1142, 1142, 1180, 1180, 1181, 1181, 1190, 1190, 1238, 1238, 1258, 1258, 1261, 1261, 1279, 1279, 1332, 1332, 1341, 1341, 1346, 1346, 1368, 1368, 1393, 1393, 1394, 1394, 1446, 1446, 1449, 1449, 1453, 1453, 1466, 1466, 1468, 1468, 1477, 1477, 1478, 1478, 1482, 1482, 1482, 1482, 1499, 1499, 1500, 1500, 1532, 1532, 1616, 1616, 1633, 1633, 1643, 1643, 1660, 1660, 2979, 2979, 2980, 2980, 3033, 3033, 3033, 3033, 3048, 3048, 3049, 3049, 3117, 3117, 3117, 3117, 3134, 3134, 3134, 3134, 3158, 3158, 3161, 3161, 3215, 3215, 3217, 3217, 3359, 3359, 3362, 3362], "q = (1/2, 1/2, 1/2)": [43, 43, 58, 58, 66, 66, 71, 71, 93, 93, 104, 104, 111, 111, 118, 118, 129, 129, 134, 134, 138, 138, 144, 144, 151, 151, 157, 157, 175, 175, 180, 180, 187, 187, 190, 190, 201, 201, 202, 202, 217, 217, 224, 224, 234, 234, 238, 238, 246, 246, 264, 264, 285, 285, 297, 297, 314, 314, 325, 325, 383, 383, 383, 383, 409, 409, 414, 414, 433, 433, 441, 441, 526, 526, 543, 543, 543, 543, 572, 572, 611, 611, 613, 613, 652, 652, 707, 707, 722, 722, 734, 734, 813, 813, 816, 816, 818, 818, 827, 827, 841, 841, 876, 876, 938, 938, 960, 960, 962, 962, 964, 964, 1022, 1022, 1030, 1030, 1031, 1031, 1035, 1035, 1037, 1037, 1069, 1069, 1073, 1073, 1136, 1136, 1141, 1141, 1142, 1142, 1180, 1180, 1181, 1181, 1190, 1190, 1239, 1239, 1257, 1257, 1261, 1261, 1280, 1280, 1332, 1332, 1340, 1340, 1348, 1348, 1368, 1368, 1392, 1392, 1396, 1396, 1447, 1447, 1450, 1450, 1451, 1451, 1466, 1466, 1467, 1467, 1477, 1477, 1477, 1477, 1481, 1481, 1483, 1483, 1499, 1499, 1500, 1500, 1532, 1532, 1616, 1616, 1632, 1632, 1642, 1642, 1661, 1661, 2979, 2979, 2980, 2980, 3033, 3033, 3033, 3033, 3048, 3048, 3049, 3049, 3117, 3117, 3117, 3117, 3134, 3134, 3134, 3134, 3159, 3159, 3161, 3161, 3215, 3215, 3217, 3217, 3359, 3359, 3362, 3362], "q = (1/2, 1/2, 0)": [48, 48, 61, 61, 75, 75, 79, 79, 91, 91, 98, 98, 115, 115, 119, 119, 128, 128, 133, 133, 139, 139, 144, 144, 155, 155, 156, 156, 166, 166, 172, 172, 189, 189, 196, 196, 201, 201, 208, 208, 212, 212, 223, 223, 227, 227, 234, 234, 252, 252, 262, 262, 276, 276, 309, 309, 332, 332, 347, 347, 360, 360, 383, 383, 390, 390, 414, 414, 432, 432, 458, 458, 517, 517, 534, 534, 551, 551, 574, 574, 611, 611, 613, 613, 653, 653, 707, 707, 723, 723, 734, 734, 807, 807, 819, 819, 822, 822, 831, 831, 839, 839, 875, 875, 941, 941, 956, 956, 962, 962, 964, 964, 1021, 1021, 1027, 1027, 1033, 1033, 1035, 1035, 1038, 1038, 1069, 1069, 1074, 1074, 1136, 1136, 1141, 1141, 1144, 1144, 1178, 1178, 1182, 1182, 1188, 1188, 1241, 1241, 1257, 1257, 1262, 1262, 1281, 1281, 1331, 1331, 1340, 1340, 1348, 1348, 1367, 1367, 1388, 1388, 1402, 1402, 1447, 1447, 1448, 1448, 1451, 1451, 1466, 1466, 1466, 1466, 1477, 1477, 1479, 1479, 1482, 1482, 1487, 1487, 1496, 1496, 1500, 1500, 1533, 1533, 1616, 1616, 1625, 1625, 1642, 1642, 1667, 1667, 2979, 2979, 2980, 2980, 3032, 3032, 3033, 3033, 3048, 3048, 3049, 3049, 3114, 3114, 3118, 3118, 3134, 3134, 3134, 3134, 3158, 3158, 3161, 3161, 3215, 3215, 3217, 3217, 3357, 3357, 3365, 3365], "q = (0, 0, 1/2)": [50, 50, 58, 58, 69, 69, 81, 81, 86, 86, 102, 102, 109, 109, 119, 119, 122, 122, 126, 126, 139, 139, 150, 150, 151, 151, 157, 157, 170, 170, 174, 174, 186, 186, 194, 194, 200, 200, 208, 208, 211, 211, 225, 225, 234, 234, 240, 240, 247, 247, 260, 260, 275, 275, 309, 309, 325, 325, 346, 346, 363, 363, 383, 383, 391, 391, 414, 414, 434, 434, 464, 464, 518, 518, 536, 536, 552, 552, 574, 574, 610, 610, 614, 614, 653, 653, 706, 706, 722, 722, 734, 734, 812, 812, 815, 815, 819, 819, 831, 831, 840, 840, 875, 875, 938, 938, 960, 960, 962, 962, 965, 965, 1022, 1022, 1029, 1029, 1030, 1030, 1036, 1036, 1037, 1037, 1069, 1069, 1073, 1073, 1135, 1135, 1140, 1140, 1144, 1144, 1180, 1180, 1181, 1181, 1189, 1189, 1238, 1238, 1258, 1258, 1261, 1261, 1279, 1279, 1331, 1331, 1341, 1341, 1346, 1346, 1368, 1368, 1391, 1391, 1396, 1396, 1447, 1447, 1450, 1450, 1453, 1453, 1466, 1466, 1467, 1467, 1474, 1474, 1476, 1476, 1485, 1485, 1486, 1486, 1499, 1499, 1502, 1502, 1533, 1533, 1615, 1615, 1622, 1622, 1643, 1643, 1666, 1666, 2979, 2979, 2980, 2980, 3033, 3033, 3033, 3033, 3049, 3049, 3049, 3049, 3117, 3117, 3117, 3117, 3134, 3134, 3134, 3134, 3158, 3158, 3161, 3161, 3215, 3215, 3216, 3216, 3357, 3357, 3365, 3365], "q = (0, 1/2, 0)": [50, 50, 65, 65, 73, 73, 76, 76, 86, 86, 94, 94, 108, 108, 119, 119, 120, 120, 131, 131, 138, 138, 152, 152, 157, 157, 170, 170, 172, 172, 181, 181, 185, 185, 191, 191, 202, 202, 206, 206, 209, 209, 220, 220, 228, 228, 237, 237, 252, 252, 263, 263, 288, 288, 294, 294, 313, 313, 342, 342, 381, 381, 383, 383, 408, 408, 417, 417, 430, 430, 435, 435, 524, 524, 541, 541, 543, 543, 572, 572, 610, 610, 614, 614, 653, 653, 706, 706, 723, 723, 736, 736, 809, 809, 816, 816, 820, 820, 833, 833, 840, 840, 875, 875, 941, 941, 956, 956, 963, 963, 964, 964, 1021, 1021, 1027, 1027, 1033, 1033, 1035, 1035, 1036, 1036, 1069, 1069, 1074, 1074, 1136, 1136, 1141, 1141, 1143, 1143, 1178, 1178, 1182, 1182, 1188, 1188, 1238, 1238, 1258, 1258, 1262, 1262, 1280, 1280, 1331, 1331, 1342, 1342, 1346, 1346, 1368, 1368, 1387, 1387, 1402, 1402, 1447, 1447, 1448, 1448, 1452, 1452, 1466, 1466, 1466, 1466, 1478, 1478, 1480, 1480, 1482, 1482, 1486, 1486, 1496, 1496, 1500, 1500, 1532, 1532, 1615, 1615, 1626, 1626, 1642, 1642, 1668, 1668, 2979, 2979, 2980, 2980, 3032, 3032, 3033, 3033, 3048, 3048, 3049, 3049, 3114, 3114, 3118, 3118, 3134, 3134, 3134, 3134, 3158, 3158, 3161, 3161, 3215, 3215, 3217, 3217, 3357, 3357, 3364, 3364], "q = (1/2, 0, 1/2)": [52, 52, 56, 56, 70, 70, 79, 79, 82, 82, 95, 95, 113, 113, 119, 119, 120, 120, 128, 128, 132, 132, 145, 145, 155, 155, 165, 165, 171, 171, 180, 180, 184, 184, 199, 199, 203, 203, 205, 205, 215, 215, 222, 222, 234, 234, 238, 238, 245, 245, 268, 268, 274, 274, 301, 301, 317, 317, 333, 333, 381, 381, 383, 383, 408, 408, 415, 415, 433, 433, 441, 441, 527, 527, 543, 543, 544, 544, 572, 572, 611, 611, 613, 613, 652, 652, 705, 705, 722, 722, 736, 736, 812, 812, 814, 814, 822, 822, 825, 825, 841, 841, 876, 876, 937, 937, 960, 960, 962, 962, 964, 964, 1022, 1022, 1029, 1029, 1030, 1030, 1036, 1036, 1037, 1037, 1068, 1068, 1075, 1075, 1136, 1136, 1140, 1140, 1144, 1144, 1180, 1180, 1181, 1181, 1189, 1189, 1240, 1240, 1257, 1257, 1261, 1261, 1281, 1281, 1332, 1332, 1340, 1340, 1349, 1349, 1368, 1368, 1390, 1390, 1398, 1398, 1447, 1447, 1450, 1450, 1453, 1453, 1466, 1466, 1467, 1467, 1473, 1473, 1476, 1476, 1485, 1485, 1486, 1486, 1499, 1499, 1502, 1502, 1533, 1533, 1615, 1615, 1622, 1622, 1642, 1642, 1666, 1666, 2979, 2979, 2980, 2980, 3033, 3033, 3033, 3033, 3049, 3049, 3049, 3049, 3117, 3117, 3117, 3117, 3134, 3134, 3134, 3134, 3158, 3158, 3161, 3161, 3215, 3215, 3216, 3216, 3357, 3357, 3365, 3365]}, "dispersion_cm-1": {"(ζ, 0, 0)": {"ζ = 0": [0, 0, 0, 63, 72, 73, 82, 92, 92, 95, 95, 97, 102, 110, 118, 121, 124, "…", 3217, 3354, 3360, 3362, 3377], "ζ = 1/4*": [14, 21, 48, 64, 65, 73, 75, 86, 92, 94, 96, 99, 109, 111, 116, "…", 3217, 3354, 3360, 3362, 3377], "ζ = 1/2": [23, 34, 55, 58, 66, 76, 76, 83, 92, 96, 97, 109, 112, 113, 116, "…", 3217, 3354, 3360, 3362, 3377]}, "(0, ζ, 0)": {"ζ = 0": [0, 0, 0, 63, 72, 73, 82, 92, 92, 95, 95, 97, 102, 110, 118, 121, 123, "…", 3217, 3354, 3362, 3362, 3363], "ζ = 1/4*": [26, 37, 42, 62, 72, 73, 81, 84, 89, 95, 96, 98, 100, 113, 113, "…", 3217, 3355, 3360, 3363, 3364], "ζ = 1/2": [50, 50, 65, 65, 73, 73, 76, 76, 86, 86, 94, 94, 108, 108, 119, 119, 120, 120, 131, 131, 138, 138, 152, 152, 157, 157, 171, 171, 172, 172, "…", 3161, 3161, 3215, 3215, 3217, 3217, 3357, 3357, 3364, 3364]}, "(0, 0, ζ)": {"ζ = 0": [0, 0, 0, 63, 72, 73, 82, 92, 92, 95, 95, 97, 102, 110, 119, 121, 124, "…", 3217, 3354, 3360, 3362, 3369], "ζ = 1/4*": [30, 35, 43, 58, 65, 78, 78, 84, 92, 93, 97, 102, 107, 107, 112, "…", 3217, 3355, 3359, 3363, 3368], "ζ = 1/2": [50, 50, 58, 58, 69, 69, 81, 81, 86, 86, 102, 102, 109, 109, 119, 119, 122, 122, 126, 126, 139, 139, 150, 150, 151, 151, 157, 157, 170, 170, "…", 3161, 3161, 3215, 3215, 3216, 3216, 3357, 3357, 3365, 3365]}}, "density_of_states": {"bin_width_cm-1": 200, "percent_of_modes": [16, 13, 7, 5, 9, 12, 9, 11, 4, 0, 0, 0, 0, 0, 2, 9, 4]}, "mean_frequency_cm-1": 1123, "mean_frequency_by_element_cm-1": {"Mg": 331, "H": 1677, "C": 854, "O": 519}, "debye_temperature_of_the_mean_frequency_K": 2154, "widest_gap_cm-1": 1307, "branch_groups": [{"branches": 72, "range_cm-1": [0, 465], "kinetic_energy_percent": {"O": 41, "C": 35, "H": 16}}, {"branches": 6, "range_cm-1": [516, 553], "kinetic_energy_percent": {"C": 38, "O": 37, "H": 21}}, {"branches": 2, "range_cm-1": [572, 577], "kinetic_energy_percent": {"O": 54, "C": 43}}, {"branches": 4, "range_cm-1": [608, 615], "kinetic_energy_percent": {"C": 50, "H": 29, "O": 20}}, {"branches": 2, "range_cm-1": [652, 654], "kinetic_energy_percent": {"C": 87}}, {"branches": 2, "range_cm-1": [704, 714], "kinetic_energy_percent": {"O": 51, "C": 40}}, {"branches": 2, "range_cm-1": [721, 724], "kinetic_energy_percent": {"C": 78, "H": 16}}, {"branches": 2, "range_cm-1": [733, 741], "kinetic_energy_percent": {"C": 49, "O": 41}}, {"branches": 10, "range_cm-1": [804, 842], "kinetic_energy_percent": {"H": 65, "C": 21, "O": 13}}, {"branches": 2, "range_cm-1": [873, 877], "kinetic_energy_percent": {"C": 66, "O": 26}}, {"branches": 2, "range_cm-1": [937, 944], "kinetic_energy_percent": {"H": 75, "C": 25}}, {"branches": 6, "range_cm-1": [955, 966], "kinetic_energy_percent": {"C": 37, "H": 34, "O": 29}}, {"branches": 10, "range_cm-1": [1021, 1039], "kinetic_energy_percent": {"C": 53, "H": 26, "O": 21}}, {"branches": 4, "range_cm-1": [1067, 1082], "kinetic_energy_percent": {"C": 54, "O": 38}}, {"branches": 6, "range_cm-1": [1134, 1149], "kinetic_energy_percent": {"H": 83, "C": 15}}, {"branches": 6, "range_cm-1": [1178, 1190], "kinetic_energy_percent": {"H": 80, "C": 16}}, {"branches": 6, "range_cm-1": [1235, 1265], "kinetic_energy_percent": {"H": 67, "C": 23, "O": 10}}, {"branches": 2, "range_cm-1": [1275, 1289], "kinetic_energy_percent": {"C": 58, "O": 28, "H": 14}}, {"branches": 2, "range_cm-1": [1331, 1332], "kinetic_energy_percent": {"H": 74, "C": 24}}, {"branches": 4, "range_cm-1": [1339, 1352], "kinetic_energy_percent": {"H": 54, "C": 35, "O": 11}}, {"branches": 2, "range_cm-1": [1366, 1374], "kinetic_energy_percent": {"C": 73, "H": 18}}, {"branches": 4, "range_cm-1": [1385, 1423], "kinetic_energy_percent": {"H": 77, "C": 16}}, {"branches": 22, "range_cm-1": [1445, 1503], "kinetic_energy_percent": {"H": 72, "C": 22}}, {"branches": 2, "range_cm-1": [1532, 1539], "kinetic_energy_percent": {"C": 58, "H": 40}}, {"branches": 8, "range_cm-1": [1605, 1672], "kinetic_energy_percent": {"C": 80, "O": 14}}, {"branches": 4, "range_cm-1": [2979, 2980], "kinetic_energy_percent": {"H": 94}}, {"branches": 4, "range_cm-1": [3032, 3034], "kinetic_energy_percent": {"H": 98}}, {"branches": 4, "range_cm-1": [3048, 3049], "kinetic_energy_percent": {"H": 91}}, {"branches": 4, "range_cm-1": [3114, 3118], "kinetic_energy_percent": {"H": 91}}, {"branches": 4, "range_cm-1": [3134, 3134], "kinetic_energy_percent": {"H": 90}}, {"branches": 4, "range_cm-1": [3158, 3161], "kinetic_energy_percent": {"H": 92}}, {"branches": 4, "range_cm-1": [3214, 3217], "kinetic_energy_percent": {"H": 92}}, {"branches": 4, "range_cm-1": [3354, 3383], "kinetic_energy_percent": {"H": 94}}], "zero_point_energy_meV_per_atom": 208.9, "vibrational_free_energy_meV_per_atom": {"50 K": 209, "100 K": 208, "200 K": 203, "298 K": 194, "600 K": 147, "1000 K": 49}, "vibrational_entropy_J_per_K_mol_atoms": {"50 K": 0.9, "100 K": 2.9, "200 K": 6.9, "298 K": 10.3, "600 K": 19.0, "1000 K": 28.0}, "isochoric_heat_capacity_J_per_K_mol_atoms": {"50 K": 1.8, "100 K": 4.2, "200 K": 7.3, "298 K": 9.7, "600 K": 15.5, "1000 K": 19.4}, "isochoric_specific_heat_at_298_K_J_per_g_K": 1.15, "mean_on_site_force_constant_N_per_m": {"Mg": 183, "H": 232, "C": 816, "O": 466}, "rms_displacement_along_one_axis_at_298_K_Å": null, "rms_displacement_along_one_axis_at_0_K_Å": null, "rms_displacement_by_axis_at_298_K_Å": null}, "ground_state": {"method": "r²SCAN+rVV10", "program": "dft", "energy_above_hull_meV_per_atom": 192, "magnetic_order": "none"}, "notes_on_the_results": {"notes": ["The mode of 23 cm⁻¹ at q = (1/2, 0, 0) is within the calculation's noise of zero, and so might be imaginary.", "The zone's boundary is listed only where a wave doubles the cell. The softest mode there has 51% of its kinetic energy on O, 32% on C and 11% on Mg, and moves the atoms mostly along c. H moves furthest.", "A mode at Γ or on the zone's boundary is too soft, beside the calculation's noise, to be sure of its frequency or that it's real, so the displacements are unsettled and may be far off, and the sums at 50 to 200 K are less sure than the rest.", "The remaining notes are on the crystal's structure and ground state.", "Its volume ends 6% smaller than in the measured structure from which it began."]}, "run_times": {"this_property": ["r²SCAN+rVV10 single point, 510 runs: from 14 s (74 atoms, 32 k-points) to 2.5 min (148 atoms, 16 k-points) on 16 vCPUs, summing to 7.3 h.", "r²SCAN DFPT permittivity and Born charges with their ground state (74 atoms, 18 k-points, further k-points of its own for the field's response): 43 s on 16 vCPUs (Intel Xeon).", "phonopy, phonon spectrum and thermal properties from given force constants (74 atoms): 64 s on 4 vCPUs (Intel Xeon).", "phonopy, phonon density of states from given force constants (74 atoms): 5 s on 4 vCPUs (Intel Xeon).", "phonopy, phonon dispersion from given force constants (74 atoms): 5 s on 4 vCPUs (Intel Xeon).", "Together these used 117 vCPU-hours."]}}